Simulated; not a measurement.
{"formula": "BaPtAl3", "space_group": "I4mm", "property": "Bader charges", "method": {"name": "r²SCAN, with Bader's analysis of the density", "program": "our DFT code", "known_error": "In our tests on over 100 crystals, our DFT code's and VASP's mean charges of an element differed by 0.01 e in the median, and by about 0.3 e at most, in perchlorates, where our DFT code's match a calculation with all the electrons."}, "notes": ["Sites are numbered by element in the order of the structure's list, and are given only where an element's atoms differ by 0.05 e or more.", "A Bader charge is not an oxidation state: in a salt it's usually smaller, and in an alloy it also counts how the atoms share the space.", "Our own script averages the atoms' charges, and gives any maximum of the density on a bond between two like atoms of a non-metal or metalloid to those atoms.", "Electrons between the atoms, as in an electride, count as an atom's unless the density has a maximum there.", "The values leave out spin–orbit coupling."], "structure": {"cell": {"a": 4.485, "c": 11.039}, "sites": [["Ba", "2a", 0, 0, 0], ["Pt", "2a", 0, 0, 0.3664], ["Al", "2a", 0, 0, 0.6021], ["Al", "4b", 0, 0.5, 0.2534]], "relaxed_in": "r²SCAN", "starting_structure": "a calculated one from the Open Quantum Materials Database"}, "values": {"mean_charges_e": {"Ba": 1.19, "Pt": -3.0, "Al": 0.6}, "charges_of_unlike_sites_e": {"Al1": -0.1, "Al2": 0.96}, "mean_basin_volumes_Å3": {"Ba": 25.0, "Pt": 36.6, "Al": 16.5}}, "ground_state": {"method": "r²SCAN", "program": "our DFT code", "energy_above_hull_meV_per_atom": 98, "magnetic_order": "none"}, "run_times": {"this_property": ["Our DFT code, r²SCAN single point with Bader charges (5 atoms, 864 k-points): 26 s on 4 vCPUs (Intel Xeon)."]}}